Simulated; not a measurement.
{"formula": "WPtAu", "space_group": "P4/nmm", "property": "optical response and colour of a metal", "method": {"name": "r²SCAN", "program": "dft", "known_error": "In our tests on 21 metals, its reflectance near 633 nm missed the measured one by 4 percentage points in the median, but by 19 to 28 in copper, TiN and AuAl₂, and in an earlier test by 38 in VN."}, "notes": ["The spectrum is that of independent particles, without local fields or spin–orbit coupling. The free electrons' damping isn't calculated, but taken as 0.1 eV. The transitions between bands are smeared by 0.1 eV, and their lifetimes, which would smooth peaks and dips, are left out.", "A reflectance is a flat surface's at normal incidence, and the colour is that of its mirror reflection in daylight. They and ε are means over polarisations. The film is free-standing and has that mean ε, and the sunlight is AM1.5G. The sphere is far smaller than the wavelength, and a value for a range is a mean over photon energy.", "r²SCAN puts the filled d bands of Au too high, so any transitions from them begin too low, in a true metal by some tenths of an eV.", "The lowest plasmon is taken as the first energy at which ε₁ rises through zero with an ε₂ under 2, or under 5 if that zero is sharp."], "structure": {"origin_choice": 2, "cell": {"a": 2.789, "c": 12.497}, "sites": [["W", "2c", 0.25, 0.25, 0.0863], ["Pt", "2c", 0.25, 0.25, 0.7653], ["Au", "2c", 0.25, 0.25, 0.4105]], "relaxed_in": "r²SCAN", "starting_structure": "a calculated one from the Alexandria database"}, "values": {"unscreened_plasma_energy_of_free_electrons_eV": 5.68, "least_unscreened_plasma_energy_over_polarisations_eV": 3.75, "polarisation_of_plasmon_and_onset": "across c", "lowest_plasmon_eV": null, "interband_onset_eV": null, "reflectance_percent": {"450 nm": 57, "550 nm": 63, "633 nm": 69, "650 nm": 69}, "permittivity_at_633_nm": {"ε1": -13, "ε2": 32}, "interband_ε2": {"0.5 eV": 45, "0.75 eV": 51, "1 eV": 41, "1.25 eV": 47, "1.5 eV": 44, "2 eV": 29, "3 eV": 16, "5 eV": 9.3}, "plasmonic_quality_−ε1/ε2_at_633_nm": 0.4, "colour_CIELAB": {"L*": 84, "a*": 2, "b*": 6, "C*": 6}, "sunlight_absorbed_by_an_opaque_piece_percent": 34, "daylight_through_a_10_nm_film_percent": 17, "width_of_hyperbolic_range_eV": 0.0, "absorption_of_a_small_sphere_in_water_um2_per_um3": {"400 to 700 nm": 13, "700 to 1350 nm": 3.3}, "mean_interband_ε2_from_800_to_2500_nm": 47}, "ground_state": {"method": "r²SCAN", "program": "dft", "energy_above_hull_meV_per_atom": 59, "magnetic_order": "none"}, "notes_on_the_results": {"notes": ["The free electrons' plasma energy is 5.68 eV (6.4 across c and 3.8 along c). The plasmon is given for light polarised across c, where the crystal conducts best. That polarisation's ε₁ first rises through zero at 1.07 eV, but with an ε₂ of 38 that is too damped to count as a plasmon. That polarisation has no plasmon up to 24 eV.", "Up to 8 eV, the mean ε₂ of the transitions between bands has a local peak of 58 at 0.6 eV. For light polarised across c, the ε₂ of the transitions between bands is already over 1 at 0.3 eV, the lowest energy that is looked at, so no onset is given.", "At 633 nm, depending on the polarisation, it reflects 67% across c and 73% along c, a contrast of 6 points.", "The absorption of a small sphere of it in water has no strong, clear peak between 0.5 and 5 eV, but rises to 57 μm² per μm³ by 5 eV. The sphere's plasmon needs ε₁ near −3.5 and a small ε₂.", "From 0.40 eV to 1.07 eV, ε₁ is negative for one polarisation and positive for another, and that is the widest of several such stretches. But to count as hyperbolic it has to be larger in size than ε₂ in both, and no such range is 0.05 eV wide. Within that stretch it comes nearest at 0.56 eV, where ε is −77 + 64i across c and 41 + 87i along c."]}, "run_times": {"this_property": ["r²SCAN single point with independent-particle optics (6 atoms, 676 k-points, 338-point k-mesh for the optics, 103 bands, k·p interpolation between the k-points): 63 s on 4 vCPUs (AMD EPYC)."]}}